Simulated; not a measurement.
{"formula": "CaIn2UTe4", "space_group": "P2/m", "property": "magnetic ground state among collinear orders", "method": {"name": "r²SCAN+rVV10", "program": "dft", "known_error": "On compounds of Ce, Yb and the actinides in our tests, it told rightly whether a magnet has a net moment or is an antiferromagnet in 29 of 41, and gave moments to 30 of 43 that have no magnetic order. Its competing phases and elements may have used any of our builds. Put on one zero, their energies agreed within 0.13 meV per atom in nine of ten, but about one magnetic run in fifty ended in another state."}, "notes": ["The moments are spins alone, and a site's is that within a sphere whose radius is about 0.4 of its atom's shortest bond.", "A label such as In1 counts that element's sites, in the structure's order.", "The values with spin–orbit coupling rest on a further run, with no atom moved and the spins started along c. All the others leave it out. A small change in an actinide's spin doesn't show that the coupling matters little.", "The polarisation is averaged over about 0.1 eV.", "A partly filled 5f shell has several states in r²SCAN, and a calculation can end in one that is up to 0.1 eV per atom above the lowest, with another gap and another ranking of the magnetic orders. In our tests, r²SCAN's volumes for metals with moments on uranium ran from 4% too small to 7% too large.", "The moments on uranium are the spins alone, without the orbital moment, which opposes the spin and is usually as large or larger. The real moments on uranium, and their order, may be quite different, and in many such metals they vanish.", "DFT can miss strong correlation in the 5f bands of uranium, so the real states at the Fermi level may be quite different.", "r²SCAN+rVV10 can give a metal moments that are too large, or that the real one lacks, and can choose the wrong order."], "caution": "Some of these results are doubtful; see the notes after them.", "structure": {"cell": {"a": 7.656, "b": 4.447, "c": 8.312, "beta": 107.64}, "sites": [["Ca", "1a", 0, 0, 0], ["In", "1f", 0, 0.5, 0.5], ["In", "1g", 0.5, 0, 0.5], ["U", "1e", 0.5, 0.5, 0], ["Te", "2m", 0.2671, 0, 0.7725], ["Te", "2n", 0.2524, 0.5, 0.2288]], "relaxed_in": "r²SCAN+rVV10", "starting_structure": "a calculated one from the Alexandria database"}, "values": {"magnetic_order": "ferromagnetic", "kind_of_order_is_decided_in_this_method": false, "net_moment_μB_per_formula_unit": 2.22, "magnetisation_T": 0.096, "site_moments_μB": {"In1": -0.03, "U": 2.37, "Te1": -0.07, "Te2": -0.05}, "spin_polarisation_at_fermi_level_percent": 72, "with_spin_orbit": {"sizes_of_spin_moments_μB": {"U": 2.2}, "net_spin_moment_μB_per_formula_unit": 2.11}, "without_it_on_the_same_k_points": {"sizes_of_spin_moments_μB": {"U": 2.38}, "net_spin_moment_μB_per_formula_unit": 2.27}, "list_of_orders": [{"order": "spins opposed in none of the U–U pairs at 4.45 Å, all at 7.65 Å and all at 8.32 Å", "energy_meV_per_magnetic_atom": -12.0}, {"order": "spins opposed in all of the U–U pairs at 4.45 Å, none at 7.65 Å and all at 8.32 Å", "energy_meV_per_magnetic_atom": -10.0}, {"order": "spins opposed in all of the U–U pairs at 4.45 Å, all at 7.65 Å and none at 8.32 Å", "energy_meV_per_magnetic_atom": -6.9}, {"order": "spins opposed in none of the U–U pairs at 4.45 Å, none at 7.65 Å and all at 8.32 Å", "energy_meV_per_magnetic_atom": -6.0}, {"order": "parallel spins", "energy_meV_per_magnetic_atom": 0}]}, "ground_state": {"method": "r²SCAN+rVV10", "program": "dft", "energy_above_hull_meV_per_atom": 92}, "notes_on_the_results": {"notes": ["By their coarse meshes of k-points, the list's energies can be several meV off.", "The magnetic order is undecided, since the runs disagree on how the lowest states rank. The values are for one of them.", "This is the lowest state found from nine collinear starts. The list's distances and energies, per U, are from rougher runs with fewer k-points, on the structure relaxed from parallel spins. The differences below zero are too small for those runs to tell, and the lowest had no final run. The list leaves out further states, from −5.7 up."]}}